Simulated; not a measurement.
{"formula": "GaAlSn", "space_group": "P2_1/m", "property": "optical response and colour of a metal", "method": {"name": "r²SCAN", "program": "dft", "known_error": "In our tests on 21 metals, its reflectance near 633 nm missed the measured one by 4 percentage points in the median, but by 19 to 28 in copper, TiN and AuAl₂, and in an earlier test by 38 in VN."}, "notes": ["The spectrum is that of independent particles, without local fields or spin–orbit coupling. The free electrons' damping isn't calculated, but taken as 0.1 eV. The transitions between bands are smeared by 0.1 eV, and their lifetimes, which would smooth peaks and dips, are left out.", "A reflectance is a flat surface's at normal incidence, and the colour is that of its mirror reflection in daylight. They and ε are means over polarisations. The film is free-standing and has that mean ε, and the sunlight is AM1.5G. The sphere is far smaller than the wavelength, and a value for a range is a mean over photon energy.", "The lowest plasmon is taken as the first energy at which ε₁ rises through zero with an ε₂ under 2, or under 5 if that zero is sharp. The strongest peak of energy loss can lie far higher. Over 8 eV ε₁ often grazes zero, so the plasmon can be many eV wide, and another zero could have counted. Its energy hasn't been tested against measurement.", "The remaining notes are on the crystal's structure and ground state.", "r²SCAN puts grey tin, the reference for Sn, about 0.1 eV per atom too far below white tin, the metal (against the real difference in Mehl et al., arXiv:2010.07168). So a metal's formation energy can be about 0.1 eV too high for each Sn atom, as our fit to measured intermetallics also finds, with a wide scatter. That changes its energy above the hull only where elemental Sn is a competing phase."], "caution": "The crystal's structure or ground state is in some doubt; see the notes after the results.", "structure": {"cell": {"a": 3.007, "b": 3.738, "c": 11.344, "beta": 97.42}, "sites": [["Ga", "2e", 0.2828, 0.25, 0.0702], ["Al", "2e", 0.1579, 0.25, 0.8111], ["Sn", "2e", -0.0539, 0.25, 0.3903]], "relaxed_in": "r²SCAN", "starting_structure": "a calculated one from the Alexandria database"}, "values": {"unscreened_plasma_energy_of_free_electrons_eV": 9.07, "least_unscreened_plasma_energy_over_polarisations_eV": 7.7, "polarisation_of_plasmon_and_onset": "in the direction in which the crystal conducts best", "lowest_plasmon_eV": 14.11, "interband_onset_eV": null, "reflectance_percent": {"450 nm": 87, "550 nm": 87, "633 nm": 86, "650 nm": 86}, "permittivity_at_633_nm": {"ε1": -42, "ε2": 27}, "interband_ε2": {"0.5 eV": 145, "0.75 eV": 89, "1 eV": 77, "1.25 eV": 59, "1.5 eV": 39, "2 eV": 24, "3 eV": 8.0, "5 eV": 1.9}, "plasmonic_quality_−ε1/ε2_at_633_nm": 1.6, "colour_CIELAB": {"L*": 95, "a*": 0, "b*": 0, "C*": 0}, "sunlight_absorbed_by_an_opaque_piece_percent": 12, "daylight_through_a_10_nm_film_percent": 10, "width_of_hyperbolic_range_eV": 0.0, "absorption_of_a_small_sphere_in_water_um2_per_um3": {"400 to 700 nm": 4.2, "700 to 1350 nm": 1.1}, "mean_interband_ε2_from_800_to_2500_nm": 76}, "ground_state": {"method": "r²SCAN", "program": "dft", "energy_above_hull_meV_per_atom": 157, "magnetic_order": "none"}, "notes_on_the_results": {"notes": ["The free electrons' plasma energy is 9.07 eV (10.0 along b, 9.4 along a and 7.7 perpendicular to the ab plane). The plasmon is given for light polarised in the direction in which the crystal conducts best. With the transitions between bands, the lowest plasmon lies at 14.11 eV, where that polarisation's ε₁ rises through zero and ε₂, with the free electrons' part, is 0.12.", "For light polarised in the direction in which the crystal conducts best, the ε₂ of the transitions between bands is already over 1 at 0.3 eV, the lowest energy that is looked at, so no onset is given. A clear window, in which it stays under 1 just above the plasmon, is looked for only where the plasmon lies under 5 eV.", "At 633 nm, depending on the polarisation, the reflectance runs from 84 to 90%, a contrast of 6 points.", "The absorption of a small sphere of it in water has no strong, clear peak between 0.5 and 5 eV, but rises to 48 μm² per μm³ by 5 eV. The sphere's plasmon needs ε₁ near −3.5 and a small ε₂.", "The remaining notes are on the crystal's structure and ground state.", "The crystal's relaxation moved far from the starting structure."]}, "run_times": {"this_property": ["r²SCAN single point with independent-particle optics (6 atoms, 462 k-points, 231-point k-mesh for the optics, 71 bands, k·p interpolation between the k-points): 2.6 min on 4 vCPUs (Intel Xeon)."]}}